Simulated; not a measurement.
{"formula": "K3B3O4(OH)4·2H2O", "space_group": "Cmc2_1", "property": "orbital make-up of the electronic states", "method": {"name": "r²SCAN, with Löwdin's projections of the states", "program": "our DFT code", "known_error": "In our tests on 61 crystals, our DFT code and VASP agreed within 0.05 eV on a centre and 1 point on a share nine times in ten, but another choice of orbitals often changes a share by 10 to 60% of itself, and typically moves a centre by 0.1 eV, or by 0.3 for an early metal's d and 0.7 for a metal's p."}, "notes": ["Our DFT code projects the states on free atoms' orbitals, made orthogonal by Löwdin's method, and our own script averages over energy, so counts and shares are approximate.", "A shell's centre is the mean energy of the middle 80% of its filled states, over all its element's atoms, and its marks are the means around their 10% and 90% points. Its count includes its share of the bonds, so a formally empty shell has one too.", "What a shell has below the lowest energy that is counted, as in the 2s bands of N, O and F, is left out, so its count can be short.", "Energies are from the valence-band top, and states are counted down to −12 eV, or −17 for K 3p. A shell may have gaps between its marks, so its centre is a mean and needn't be a level. Weight in a distant band can pull a mark far out, and the centre too.", "The shares of the highest filled and the lowest empty state are means over any states that are degenerate with them. Those within 0.3 eV can differ, since a flatter band nearby can outweigh that state.", "The remaining notes are on the crystal's structure and ground state.", "The gap in r²SCAN is typically 20 to 30% too narrow, by our tests."], "caution": "Some of these results are doubtful; see the notes after them.", "values": {"filled_shells": {"K 3p": {"electrons_per_atom": 6.0, "centre_eV": -11.41, "lower_mark_eV": -11.5, "upper_mark_eV": -11.3}, "H 1s": {"electrons_per_atom": 0.4, "centre_eV": -6.4, "lower_mark_eV": -7.7, "upper_mark_eV": -3.6}, "B 2p": {"electrons_per_atom": 1.1, "centre_eV": -4.87, "lower_mark_eV": -7.0, "upper_mark_eV": -2.3}, "O 2p": {"electrons_per_atom": 5.0, "centre_eV": -2.9, "lower_mark_eV": -7.0, "upper_mark_eV": -0.5}}, "shares_within_0.3_eV_of_the_valence_band_top_percent": {"O 2p": 97, "the rest": 2}, "shares_within_0.3_eV_of_the_conduction_band_bottom_percent": {"H 1s": 4, "O 2p": 3, "B 2p": 2, "the rest": 91}, "shares_of_the_highest_filled_state_percent": {"O 2p": 97, "B 2p": 1, "the rest": 2}, "shares_of_the_lowest_empty_state_percent": {"H 1s": 4, "O 2p": 1, "B 2p": 1, "the rest": 93}}, "structure": {"cell": {"a": 13.612, "b": 7.797, "c": 8.989}, "sites": [["K", "4a", 0, 0.0623, 0], ["K", "8b", 0.2116, 0.4519, 0.0077], ["H", "8b", 0.0776, 0.272, 0.5356], ["H", "8b", 0.1007, 0.2225, 0.7596], ["H", "8b", 0.1601, 0.0484, 0.77], ["H", "8b", 0.2321, 0.2184, 0.2403], ["B", "4a", 0, 0.4779, 0.7421], ["B", "8b", 0.092, 0.2522, 0.3052], ["O", "4a", 0, 0.1685, 0.2745], ["O", "4a", 0, 0.3115, 0.697], ["O", "8b", 0.0882, 0.438, 0.2657], ["O", "8b", 0.1249, 0.2319, 0.4616], ["O", "8b", 0.1592, 0.1672, 0.8077], ["O", "8b", 0.169, 0.1677, 0.2122]], "relaxed_in": "r²SCAN", "starting_structure": "a measured one from the Crystallography Open Database"}, "ground_state": {"method": "r²SCAN", "program": "our DFT code", "energy_above_hull_meV_per_atom": 0, "magnetic_order": "none"}, "notes_on_the_results": {"notes": ["The highest energy at which K 3p holds most of the states is −11.22 eV, and the next band begins 2.90 eV above that.", "The rest of the states lies in shells that aren't named, such as most elements' outer s, or in no orbital, as between the atoms. At the conduction-band bottom it is so large that the named shells are a poor description. Most metals' empty p shells aren't projected on, so their neighbours' counts and shares take in part of that weight."]}, "run_times": {"this_property": ["Our DFT code, r²SCAN single point with density of states (48 atoms, 48 k-points, 448-point k-mesh for the density of states): 1.9 min on 16 vCPUs (AMD EPYC)."]}}